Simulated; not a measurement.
{"formula": "Ni13Cu3", "space_group": "Amm2", "property": "orbital make-up of the electronic states", "method": {"name": "r²SCAN, with Löwdin's projections of the states", "program": "our DFT code", "known_error": "In our tests on 61 crystals, our DFT code and VASP agreed within 0.05 eV on a centre and 1 point on a share nine times in ten, but another choice of orbitals often changes a share by 10 to 60% of itself, and typically moves a centre by 0.1 eV, or by 0.3 for an early metal's d and 0.7 for a metal's p."}, "notes": ["Our DFT code projects the states on free atoms' orbitals, made orthogonal by Löwdin's method, and our own script averages over energy, so counts and shares are approximate.", "A shell's centre is the mean energy of the middle 80% of its filled states, over all its element's atoms, and its marks are the means around their 10% and 90% points. Its count includes its share of the bonds, so a formally empty shell has one too.", "Energies are from the Fermi level, and states are counted down to −12 eV. A shell may have gaps between its marks, so its centre is a mean and needn't be a level. Weight in a distant band can pull a mark far out, and the centre too.", "Densities of states are of both spins, and are converged to about 5%, except beside narrow peaks and in dips. Those at the Fermi level are averaged over about 0.1 eV, so beside a steep edge they take in its tail.", "The rest of the states lies in shells that aren't named, such as most elements' outer s, or in no orbital, as between the atoms. Most metals' empty p shells aren't projected on, so their neighbours' counts and shares take in part of that weight.", "The remaining notes are on the crystal's structure and ground state.", "r²SCAN can give a metal moments that are too large, or that the real one lacks, and can choose the wrong order."], "values": {"filled_shells": {"Ni 3d": {"electrons_per_atom": 8.8, "centre_eV": -2.22, "lower_mark_eV": -4.3, "upper_mark_eV": -0.7}, "Cu 3d": {"electrons_per_atom": 9.7, "centre_eV": -3.13, "lower_mark_eV": -4.6, "upper_mark_eV": -1.4}}, "states_at_the_fermi_level_per_eV_per_atom": 1.2, "mean_states_per_eV_per_atom_in_ranges_from_the_fermi_level": {"−1.5 to 0 eV": 1.83, "−0.3 to 0 eV": 1.04, "0 to 0.3 eV": 1.19, "0 to 1.5 eV": 0.59}, "shares_at_the_fermi_level_percent": {"Ni 3d": 87, "Cu 3d": 5, "the rest": 8}, "states_at_the_fermi_level_per_eV_per_atom_of_its_element": {"Ni 3d": 1.29, "Cu 3d": 0.3}}, "structure": {"cell": {"a": 6.967, "b": 6.985, "c": 7.009}, "sites": [["Ni", "2a", 0, 0, 0], ["Ni", "2a", 0, 0, 0.4954], ["Ni", "2b", 0.5, 0, 0.0017], ["Ni", "4c", 0.2493, 0, 0.2482], ["Ni", "4d", 0, 0.2475, 0.2484], ["Ni", "4e", 0.5, 0.2461, 0.2498], ["Ni", "8f", 0.2481, 0.2481, 0.9985], ["Cu", "2b", 0.5, 0, 0.5005], ["Cu", "4c", 0.2497, 0, 0.7483]], "relaxed_in": "r²SCAN", "starting_structure": "a calculated one from the Alexandria database"}, "ground_state": {"method": "r²SCAN", "program": "our DFT code", "energy_above_hull_meV_per_atom": 39, "magnetic_order": "ferromagnetic"}, "notes_on_the_results": {"notes": ["Within 1.5 eV of the Fermi level the density of states, per eV and atom and averaged over about 0.1 eV, is highest (3.16) at −1.05 eV. Within 1.5 eV of the Fermi level it is lowest (0.27) at +1.45 eV."]}, "run_times": {"this_property": ["Our DFT code, r²SCAN single point with density of states (16 atoms, 245 k-points, 1,690-point k-mesh for the density of states, spin-polarised): 3.3 min on 16 vCPUs (AMD EPYC)."]}}